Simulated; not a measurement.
{"formula": "Ca3Au9Sn2", "space_group": "Immm", "property": "relaxed structure and formation energy", "method": {"name": "r²SCAN", "program": "dft", "known_error": "On alloys and other crystals with few anions or none in our tests, it missed measured formation enthalpies by 0.05 eV per atom and volumes by 1.5% on average. Its competing phases and elements may have used any of our builds. Put on one zero, their energies agreed within 0.13 meV per atom in nine of ten, but about one magnetic run in fifty ended in another state."}, "notes": ["A learned potential took the relaxation's first steps, and DFT finished it. No distortion of lower symmetry was looked for, except any that an order of spins or orbitals brings, so the crystal may be unstable against one.", "The values with spin–orbit coupling rest on a further run, with no atom moved. All the others leave it out.", "The hull is built from a list of measured and predicted phases of these elements, in the same method. Most of those were relaxed by a learned potential and then loosely by DFT, which in a few left the potential's cell as it was.", "In our tests the cohesive energies of 22 transition metals missed by 0.4 eV per atom on average, and a compound carries its elements' errors in proportion.", "The states at the Fermi level are averaged over about 0.1 eV.", "A label such as Ca1 counts that element's sites, in the structure's order.", "The formation energy is relative to fcc Ca, fcc Au and grey Sn.", "Our list of phases has no other structure of this formula, so none was compared.", "r²SCAN puts grey tin, the reference for Sn, about 0.1 eV per atom too far below white tin, the metal (against the real difference in Mehl et al., arXiv:2010.07168). So a metal's formation energy can be about 0.1 eV too high for each Sn atom, as our fit to measured intermetallics also finds, with a wide scatter. That changes its energy above the hull only where elemental Sn is a competing phase."], "values": {"formation_energy_eV_per_atom": -0.523, "energy_above_hull_meV_per_atom": 40, "cohesive_energy_eV_per_atom": 3.64, "band_gap_eV": 0.0, "states_at_fermi_level_per_eV_per_atom": 0.34, "unenhanced_sommerfeld_coefficient_mJ_per_K2_per_mol_of_atoms": 0.8, "density_g_per_cm3": 11.61, "volume_Å3_per_atom": 21.77, "magnetic_order": "none", "formation_energy_with_spin_orbit_eV_per_atom": -0.524, "band_gap_with_spin_orbit_eV": 0.0, "states_at_fermi_level_with_spin_orbit_per_eV_per_atom": 0.36, "dimensions_of_bonding": 3, "is_polar": false, "nearest_neighbours_Å": {"Au–Au": 2.67, "Au–Sn": 2.8, "Ca–Au": 3.15}, "neighbours": {"Ca1": "12 Au (8 at 3.26 and 4 at 3.68 Å)", "Ca2": "12 Au (8 at 3.15, 2 at 3.57 and 2 at 3.65 Å) and 2 Sn at 3.46 Å", "Au1": "4 Au at 2.90 Å, 4 Sn at 2.93 Å and 4 Ca at 3.57 Å [cuboctahedron]", "Au2": "4 Au (2 at 2.79, 1 at 2.84 and 1 at 2.90 Å), 2 Sn at 2.93 Å and 4 Ca (2 at 3.15, 1 at 3.65 and 1 at 3.68 Å) [2 more Au at 3.67 Å]", "Au3": "4 Au (1 at 2.67, 2 at 2.79 and 1 at 2.84 Å), 1 Sn at 2.80 Å and 4 Ca (2 at 3.15 and 2 at 3.26 Å)", "Sn": "8 Au (2 at 2.80 and 6 at 2.93 Å) and 2 Ca at 3.46 Å [2 more Ca at 3.91 Å]"}, "shortest_distances_of_other_pairs_Å": {"Ca–Ca": 3.9, "Sn–Sn": 3.94}, "lowest_mixture_of_other_formulas": [{"formula": "Ca4Au10Sn3", "space_group": "Cmce", "share_of_atoms": 0.607, "formation_energy_eV_per_atom": -0.61, "structure_is_by_analogy": true}, {"formula": "Ca2Au7", "space_group": "Cmcm", "share_of_atoms": 0.321, "formation_energy_eV_per_atom": -0.571, "structure_is_by_analogy": true}, {"formula": "AuSn", "space_group": "P6_3/mmc", "share_of_atoms": 0.071, "formation_energy_eV_per_atom": -0.13, "structure_is_from": "the Materials Project"}], "energy_above_that_mixture_meV_per_atom": 40}, "structure": {"cell": {"a": 4.322, "b": 10.451, "c": 13.494}, "sites": [["Ca", "2a", 0, 0, 0], ["Ca", "4i", 0, 0, 0.2891], ["Au", "2d", 0.5, 0, 0.5], ["Au", "8l", 0, 0.2973, 0.1464], ["Au", "8l", 0, 0.3721, 0.3485], ["Sn", "4h", 0, 0.1886, 0.5]], "relaxed_in": "r²SCAN", "before_relaxation": {"source": "a calculated one from the Alexandria database", "space_group": "Immm", "cell": {"a": 4.329, "b": 10.637, "c": 13.631}, "sites": [["Ca", "2a", 0, 0, 0], ["Ca", "4i", 0, 0, 0.2892], ["Au", "2d", 0.5, 0, 0.5], ["Au", "8l", 0, 0.298, 0.148], ["Au", "8l", 0, 0.3732, 0.35], ["Sn", "4h", 0, 0.1884, 0.5]]}}, "notes_on_the_results": {"notes": ["The relaxed crystal is itself among the listed phases, one from Alexandria.", "No lower state came from starting with parallel spins."]}, "run_times": {"relaxation_and_ground_state": ["The learned potential PET-MAD, first guess at the structure, which DFT may not use (14 atoms): 22 s on 4 vCPUs (AMD EPYC).", "r²SCAN single point, 5 runs (14 atoms): from 16 s (135 k-points, light settings) to 83 s (288 k-points) on 4 vCPUs, summing to 3.3 min.", "r²SCAN relaxation (14 atoms, 135 k-points, 8 steps): 94 s on 4 vCPUs (Intel Xeon Platinum 8488C).", "r²SCAN relaxation (14 atoms, 288 k-points, 9 steps): 5 s on one H100 GPU.", "r²SCAN single point with band energies (14 atoms, 135 k-points, bands at 148 k-points): 65 s on 4 vCPUs (Intel Xeon 6975P-C).", "r²SCAN single point with density of states (14 atoms, 81 k-points, 648-point k-mesh for the density of states): 4 s on one H100 GPU.", "r²SCAN+SOC single point with density of states (14 atoms, 81 k-points, 648-point k-mesh for the density of states): 5 s on one H100 GPU.", "Together these used 25 vCPU-minutes and 14 s of an H100."]}}